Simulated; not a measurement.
{"material": "amorphous Si₆₈K₂₂P₁₀ oxide", "family": "silicate glasses and oxynitrides", "design": {"base": "Si", "second": "P", "second_percent": 10, "third": "K", "third_percent": 22, "fourth": null, "fourth_percent": 0, "nitrogen": 0}, "nominal_atomic_percent": {"K": 8.09, "O": 63.24, "P": 3.68, "Si": 25.0}, "method": "One cell of this glass, which learned potentials quenched from the melt and DFT then relaxed. One cell's values scatter about the glass's. Springs kept the hot anions from pairing. So fast a quench leaves more disorder than a real glass has, and the composition may really crystallise or unmix. VASP then calculated the cells in r²SCAN+rVV10 at one k-point, without spin. A cell counts as relaxed if no force is over 0.15 eV/Å. A learned potential proposes how the ions follow a strain or a field, and directions in which it slides are pinned. That can leave one cell's modulus a fifth too high. The moduli are Voigt's averages, an upper bound. Neighbours are counted within 1.32 times the cation's usual distance to its three nearest anions, and their means are over the cations. The mean bond length averages each kind of bond's median. The formation energy is from the elements' crystals and molecules, whose runs had their own cutoff and k-meshes, with no correction. The electrons' responses are plain r²SCAN's. The spectrum is of independent electrons on a finer mesh, with the empty bands raised by HSE06's shift. Tauc's line is fitted where α is 30,000 to 200,000 per cm, and no gap is given where it ends well below the cells' lowest transitions. The index is at 633 nm, from ε∞ in a finite field, with that spectrum's dispersion.", "check_against_measurements": {"summary": "Against measurements on dense films and bulk glasses of oxides and oxynitrides, this method's mean error, and its root-mean-square error in a change, were: density 1% low and 5% (45 cases); Young's modulus 18% low and 21% (29 cases); index 1% high and 3% (34 cases); dielectric constant κ 3% low and 37% (76 cases); Tauc gap 13% low and 23% (31 cases, and 1 with no value). Over amorphous materials of all sorts, they were 1% high and 2% for 50 bond lengths, and 1% high and 13% for 53 coordination numbers. No formation energy or thermal conductivity was compared.", "properties": {"density": {"bar": "met", "least_change_taken_as_resolved": "12%"}, "Young's modulus": {"bar": "missed, with an error in a change of 21% (23% among films), against a bar of 11% and 64% for predicting no change", "least_change_taken_as_resolved": "26%"}, "refractive index": {"bar": "missed, with an error in a change of 4.1% among films, against a bar of 3.5% and 19% for predicting no change", "least_change_taken_as_resolved": "7%"}, "dielectric constant κ": {"bar": "missed, with an error in a change of 37% (45% among films), against a bar of 15% and 90% for predicting no change", "least_change_taken_as_resolved": "45%"}, "Tauc gap": {"bar": "missed, with an error in a change of 23%, against a bar of 9% and 39% for predicting no change", "least_change_taken_as_resolved": "26%"}, "mean bond length": {"bar": "missed, with an error in a change of 2.7% among films, against a bar of 2% and 22% for predicting no change", "least_change_taken_as_resolved": "4%"}, "mean coordination number": {"bar": "missed, with an error in a change of 13% (15% among films), against a bar of 10% and 69% for predicting no change", "least_change_taken_as_resolved": "17%"}}}, "atoms_in_the_cell": {"K": 8, "O": 64, "P": 4, "Si": 25}, "density_g_per_cm3": 2.391, "youngs_modulus_gpa": 49.646, "mean_coordination": 4.757, "mean_bond_length_angstrom": 2.044, "formation_energy_ev_per_atom": -2.829, "static_dielectric_constant": 5.86, "refractive_index": 1.489, "tauc_gap_ev": 6.797, "bulk_modulus_gpa": 29.14, "shear_modulus_gpa": 20.413, "electronic_dielectric_constant": 2.192, "hse06_gap_between_levels_at_gamma_ev": 5.705, "failures": [], "structure_from_the_learned_potential": {"cubic_cell_side_angstrom": 11.499, "positions_angstrom": {"K": [[1.769, 8.46, 3.859], [8.016, 9.532, 10.73], [3.598, 6.368, 1.623], [6.836, 4.621, 4.59], [4.839, 3.205, 7.803], [8.77, 0.231, 5.7], [0.82, 8.34, 9.895], [5.636, 7.385, 8.167]], "O": [[6.404, 6.501, 2.06], [11.179, 10.794, 6.862], [8.852, 1.531, 10.568], [10.189, 7.203, 2.578], [2.67, 8.457, 7.947], [0.477, 0.442, 2.367], [7.864, 0.295, 1.24], [6.9, 1.16, 3.598], [7.264, 7.202, 4.131], [9.175, 5.543, 9.174], [10.51, 9.755, 2.344], [3.692, 10.761, 8.307], [6.465, 9.502, 3.746], [5.731, 9.703, 9.728], [3.148, 10.0, 1.965], [4.552, 9.247, 6.516], [9.884, 9.447, 8.612], [6.075, 2.109, 1.285], [10.281, 11.45, 0.416], [10.123, 2.37, 6.332], [11.127, 5.665, 6.969], [7.81, 6.15, 11.351], [10.956, 2.4, 3.78], [2.267, 10.42, 6.364], [9.85, 4.673, 4.876], [0.983, 10.049, 0.621], [1.11, 6.789, 1.509], [2.257, 5.687, 6.376], [1.348, 3.867, 8.05], [9.488, 4.134, 11.25], [11.17, 2.316, 9.311], [4.763, 5.584, 6.314], [3.43, 6.392, 4.255], [6.79, 4.688, 8.851], [4.251, 3.601, 2.515], [5.371, 11.204, 1.951], [5.93, 11.333, 5.624], [9.166, 8.994, 4.36], [6.363, 2.439, 5.889], [3.887, 2.903, 11.482], [9.059, 7.104, 6.039], [3.264, 9.914, 10.778], [2.557, 0.663, 0.438], [4.219, 9.883, 4.225], [10.754, 4.776, 1.885], [0.715, 3.806, 5.477], [9.573, 0.433, 8.374], [4.391, 1.596, 4.277], [1.399, 1.32, 7.359], [5.757, 4.574, 0.563], [2.295, 2.092, 9.666], [0.312, 11.0, 9.28], [8.083, 4.456, 1.902], [5.218, 8.506, 2.012], [0.929, 0.489, 4.892], [4.511, 0.671, 10.203], [8.711, 3.067, 8.614], [6.967, 8.935, 6.08], [8.046, 8.581, 1.967], [2.078, 2.313, 3.313], [8.46, 4.869, 6.97], [10.422, 6.592, 11.442], [3.446, 3.951, 4.985], [9.575, 2.283, 1.526]], "P": [[10.648, 10.706, 8.398], [3.551, 5.499, 5.441], [3.278, 9.644, 7.304], [8.192, 4.51, 8.443]], "Si": [[7.03, 5.435, 1.098], [3.518, 2.853, 3.783], [5.625, 9.77, 5.235], [0.747, 1.444, 3.596], [11.324, 10.803, 1.449], [9.126, 1.057, 0.573], [4.987, 3.259, 1.099], [5.888, 1.309, 4.931], [11.119, 6.36, 1.509], [9.522, 3.88, 1.364], [9.637, 1.851, 9.182], [2.541, 10.537, 0.58], [3.293, 1.556, 10.81], [4.668, 9.906, 2.659], [9.695, 5.637, 6.178], [10.695, 3.231, 5.17], [1.07, 0.054, 6.426], [0.982, 4.75, 6.738], [6.547, 0.778, 2.072], [8.064, 8.112, 5.212], [1.122, 2.339, 8.59], [4.442, 10.559, 9.789], [6.655, 8.036, 2.768], [9.451, 8.624, 2.793], [9.262, 5.667, 10.8]]}}, "structure_relaxed_by_dft": {"cubic_cell_side_angstrom": 11.453, "positions_angstrom": {"K": [[1.739, 8.402, 3.875], [8.012, 9.462, 10.691], [3.604, 6.363, 1.61], [6.822, 4.603, 4.556], [4.815, 3.182, 7.788], [8.726, 0.255, 5.672], [0.82, 8.274, 9.844], [5.678, 7.344, 8.133]], "O": [[6.37, 6.482, 2.072], [11.106, 10.741, 6.817], [8.774, 1.534, 10.518], [10.131, 7.155, 2.586], [2.662, 8.393, 7.933], [0.472, 0.44, 2.322], [7.826, 0.263, 1.246], [6.874, 1.145, 3.599], [7.234, 7.187, 4.137], [9.136, 5.529, 9.128], [10.47, 9.705, 2.308], [3.678, 10.699, 8.278], [6.43, 9.474, 3.755], [5.742, 9.644, 9.671], [3.094, 9.952, 1.974], [4.525, 9.186, 6.494], [9.825, 9.39, 8.566], [6.073, 2.111, 1.278], [10.227, 11.394, 0.373], [10.081, 2.378, 6.326], [11.092, 5.647, 6.934], [7.786, 6.153, 11.307], [10.894, 2.368, 3.767], [2.246, 10.347, 6.356], [9.806, 4.658, 4.843], [0.969, 9.99, 0.571], [1.118, 6.791, 1.529], [2.263, 5.678, 6.346], [1.349, 3.85, 8.013], [9.453, 4.12, 11.202], [11.115, 2.3, 9.274], [4.768, 5.566, 6.295], [3.445, 6.388, 4.242], [6.747, 4.694, 8.809], [4.242, 3.597, 2.502], [5.312, 11.179, 1.949], [5.893, 11.305, 5.643], [9.133, 8.981, 4.345], [6.356, 2.453, 5.88], [3.877, 2.891, 11.427], [9.041, 7.097, 6.029], [3.285, 9.848, 10.744], [2.55, 0.648, 0.432], [4.186, 9.872, 4.227], [10.736, 4.745, 1.881], [0.719, 3.789, 5.436], [9.519, 0.417, 8.34], [4.372, 1.597, 4.272], [1.386, 1.308, 7.309], [5.739, 4.572, 0.545], [2.291, 2.065, 9.616], [0.307, 10.935, 9.22], [8.057, 4.451, 1.899], [5.186, 8.489, 2.016], [0.934, 0.453, 4.846], [4.518, 0.658, 10.164], [8.657, 3.068, 8.574], [6.947, 8.923, 6.085], [8.003, 8.56, 1.96], [2.064, 2.31, 3.293], [8.414, 4.861, 6.933], [10.397, 6.574, 11.403], [3.433, 3.953, 4.965], [9.529, 2.261, 1.52]], "P": [[10.587, 10.647, 8.353], [3.559, 5.493, 5.424], [3.26, 9.578, 7.288], [8.144, 4.506, 8.401]], "Si": [[7.005, 5.432, 1.097], [3.502, 2.853, 3.767], [5.595, 9.745, 5.241], [0.74, 1.424, 3.563], [11.274, 10.753, 1.407], [9.069, 1.042, 0.559], [4.979, 3.255, 1.086], [5.865, 1.318, 4.933], [11.085, 6.335, 1.517], [9.494, 3.858, 1.363], [9.575, 1.845, 9.136], [2.525, 10.476, 0.568], [3.29, 1.541, 10.759], [4.611, 9.881, 2.657], [9.658, 5.622, 6.149], [10.648, 3.22, 5.145], [1.056, 0.033, 6.388], [0.992, 4.733, 6.701], [6.516, 0.771, 2.07], [8.04, 8.1, 5.213], [1.113, 2.32, 8.548], [4.451, 10.502, 9.748], [6.62, 8.017, 2.772], [9.411, 8.589, 2.781], [9.234, 5.655, 10.754]]}}, "run_times": ["melt and quench on the learned potential PET-MAD-S 1.6 (with VASP's single points, to correct its pressure), 6 runs (101 to 102 atoms): 7,826 to 13,960 s each on 4 vCPUs (AMD EPYC).", "r²SCAN+rVV10 relaxation in VASP, 6 runs (101 to 102 atoms): 372 to 1,907 s each on 16 vCPUs (AMD EPYC).", "r²SCAN response to a field in VASP, 4 runs (101 to 102 atoms): 1,896 to 2,676 s each on 16 vCPUs (AMD EPYC).", "r²SCAN response to a field in VASP (again, by damped steps, as the Born charges had missed their sum rule) (101 atoms): 2,874 s on 16 vCPUs (AMD EPYC).", "r²SCAN+rVV10 force constants in VASP, 4 runs (101 to 102 atoms): 452 to 843 s each on 16 vCPUs (AMD EPYC, Intel Xeon).", "r²SCAN+rVV10 elastic constants in VASP, 6 runs (101 to 102 atoms): 938 to 1,898 s each on 16 vCPUs (AMD EPYC, Intel Xeon).", "HSE06 levels in VASP, 4 runs (101 to 102 atoms): 198 to 318 s each on 16 vCPUs (AMD EPYC).", "r²SCAN optical spectrum in VASP, 4 runs (101 to 102 atoms): 793 to 1,054 s each on 16 vCPUs (AMD EPYC)."]}